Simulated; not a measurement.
{"formula": "LiLaZn2H8", "space_group": "P-3", "property": "refractive index and optical absorption", "method": {"name": "r²SCAN by independent particles, moved to HSE06's gap, without excitons, local fields, phonons or spin–orbit coupling", "program": "dft", "known_error": "In our tests on 54 crystals with direct gaps over 1.2 eV, it missed the refractive index measured below the gap by 3% on average, while Abbe numbers were about a quarter too high, and absorption near the edge was often only half the measured."}, "notes": ["r²SCAN misplaces the f levels of La, so the transitions from or to them are unreliable.", "The onsets share the error of HSE06's gap. In our tests on 150 semiconductors to which it gave 1 to 4 eV, HSE06 missed the measured gap by 0.3 eV on average, and was up to about 1 eV too narrow in ionic ones.", "The remaining notes are on the crystal's structure and ground state.", "The gap in r²SCAN is typically 20 to 30% too narrow, by our tests."], "structure": {"cell": {"a": 4.71, "c": 6.838}, "sites": [["Li", "1a", 0, 0, 0], ["La", "1b", 0, 0, 0.5], ["Zn", "2d", "1/3", "2/3", 0.2396], ["H", "2d", "1/3", "2/3", 0.4912], ["H", "6g", 0.0366, 0.3022, 0.2008]], "relaxed_in": "r²SCAN", "starting_structure": "a calculated one from the Alexandria database"}, "values": {"refractive_index_at_long_wavelengths": 2.14, "electronic_permittivity": 4.56, "refractive_index_at_589_nm": 2.25, "refractive_index_at_589_nm_by_polarisation": {"across c": 2.28, "along c": 2.19}, "birefringence_at_long_wavelengths": 0.052, "birefringence_at_589_nm": 0.083, "abbe_number": 13, "onset_of_direct_absorption_at_1_per_μm_eV": 3.55, "onset_above_band_gap_eV": 0.11, "onset_of_direct_absorption_at_10_per_μm_eV": 3.7, "direct_absorption_at_589_nm_per_μm": 0, "efficiency_of_an_ideal_solar_cell_0.5_μm_thick_by_direct_absorption_percent": 1.0}, "ground_state": {"method": "r²SCAN", "program": "dft", "energy_above_hull_meV_per_atom": 41, "magnetic_order": "none"}, "notes_on_the_results": {"notes": ["Every transition is moved up by 0.50 eV, which makes the least direct gap 3.55 eV, as in HSE06. The band gap in HSE06 is 3.44 eV, and without phonons nothing is absorbed between the two.", "The transition across r²SCAN's least direct gap, at A, is allowed: its Kane energy 2|p|²/m is 1.38 eV, as a mean over polarisations (1.7 across c and 0.78 along c). Several states lie at each end, and the Kane energy is summed over those at one end.", "The polarisations' onsets lie close together: their spread, from where one reaches 1 per μm to where all do, is 0.01 eV.", "Up to 11 eV, the mean ε₂, smoothed by 0.1 eV, has peaks of 5.7 at 5.5 eV, 4.5 at 8.5 eV and 4.0 at 9.8 eV."]}, "run_times": {"this_property": ["HSE06 single point with band energies (12 atoms, 81 k-points, bands at 4 k-points): 14 s on 16 vCPUs (Intel Xeon).", "r²SCAN single point with independent-particle optics (12 atoms, 150 k-points, 75-point k-mesh for the optics, 67 bands, k·p interpolation between the k-points): 29 s on 4 vCPUs (Intel Xeon).", "r²SCAN single point with independent-particle optics (12 atoms, 150 k-points, 1 k-point for the optics, 30 empty bands): 10 s on 4 vCPUs (Intel Xeon).", "Together these used 6.3 vCPU-minutes."]}}